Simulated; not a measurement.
{"formula": "Sb5O7I", "space_group": "P2_1/c", "property": "the gap and the moments in a hybrid functional", "method": {"name": "a hybrid functional, starting from the crystal as relaxed in r²SCAN+rVV10", "program": "dft", "settings": {"hybrid": "r2SCANh"}, "run_in": "r²SCANh", "as_run": ["The DFT code calculated the crystal as relaxed in r²SCAN+rVV10, with no atom moved, in r²SCANh, which has 10% exact exchange at every range, with the rest of exchange and correlation from r²SCAN."], "in_general": "Bands and any moments are made self-consistent in the hybrid from the ground state's magnetic order, with atoms held and without spin–orbit coupling. The less a crystal screens, the more exact exchange it needs. In our tests against 125 nonmagnetic solids' measured gaps, HSE06 was mostly nearer where PBE0 gave under 5 eV, which averaged 0.5 too wide. PBE0 was nearer above. Beyond 6.5 eV both fell short. The DFT code gives the levels and the moments, and our own scripts find the band edges among them.", "caveats": ["Spin–orbit coupling, which is left out, may narrow this gap. In our tests on 207 iodides, pooled over methods from PBE and r²SCAN to hybrids and G₀W₀, it took 0.2 eV off the gap in the median, and up to 0.5."]}, "notes": ["The DFT code calculated the crystal as relaxed in r²SCAN+rVV10, with no atom moved, in r²SCANh, which has 10% exact exchange at every range, with the rest of exchange and correlation from r²SCAN."], "structure": {"cell": {"a": 6.77, "b": 12.652, "c": 13.475, "beta": 121.19}, "sites": [["Sb", "4e", 0.0424, 0.2363, 0.0963], ["Sb", "4e", 0.3268, 0.241, 0.4332], ["Sb", "4e", 0.3263, 0.5506, 0.0814], ["Sb", "4e", 0.3308, 0.548, 0.5721], ["Sb", "4e", 0.3441, 0.7438, 0.2581], ["O", "4e", 0.0189, 0.6116, 0.5025], ["O", "4e", 0.102, 0.6709, 0.0418], ["O", "4e", 0.3383, 0.2479, 0.5869], ["O", "4e", 0.3964, 0.6681, 0.4948], ["O", "4e", 0.4578, 0.633, 0.7147], ["O", "4e", 0.4754, 0.6164, 0.004], ["O", "4e", 0.4804, 0.1383, 0.2766], ["I", "4e", 0.0318, 0.0051, 0.7446]], "relaxed_in": "r²SCAN+rVV10", "starting_structure": "a measured one from the Crystallography Open Database"}, "values": {"band_gap_by_r²SCANh_in_eV": 3.6}, "notes_on_the_results": {"notes": ["Band gap (r²SCANh): 3.60 eV, direct, at Γ. Spin–orbit coupling, which is left out, may narrow this gap. In our tests on 207 iodides, pooled over methods from PBE and r²SCAN to hybrids and G₀W₀, it took 0.2 eV off the gap in the median, and up to 0.5. r²SCAN+rVV10's own gap is 2.98 eV, and direct."]}, "run_times": {"this_calculation": ["r²SCANh single point with band energies (52 atoms, 6 k-points, bands at 7 k-points): 4.0 min on 32 vCPUs (AMD EPYC)."]}}